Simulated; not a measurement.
{"formula": "Nb4V3Mo4", "space_group": "C2/m", "property": "relaxed structure and formation energy", "method": {"name": "r²SCAN", "program": "dft", "known_error": "On alloys and other crystals with few anions or none in our tests, it missed measured formation enthalpies by 0.05 eV per atom and volumes by 1.5% on average. Its competing phases and elements may have used any of our builds. Put on one zero, their energies agreed within 0.13 meV per atom in nine of ten, but about one magnetic run in fifty ended in another state."}, "notes": ["A learned potential took the relaxation's first steps, and DFT finished it. No distortion of lower symmetry was looked for, except any that an order of spins or orbitals brings, so the crystal may be unstable against one.", "The hull is built from a list of measured and predicted phases of these elements, in the same method. Most of those were relaxed by a learned potential and then loosely by DFT, which in a few left the potential's cell as it was.", "In our tests the cohesive energies of 22 transition metals missed by 0.4 eV per atom on average, and a compound carries its elements' errors in proportion.", "The states at the Fermi level are averaged over about 0.1 eV.", "A label such as Nb1 counts that element's sites, in the structure's order.", "The formation energy is relative to bcc Nb, bcc V and bcc Mo.", "Our list of phases has no other structure of this formula, so none was compared."], "values": {"formation_energy_eV_per_atom": -0.048, "energy_above_hull_meV_per_atom": 70, "cohesive_energy_eV_per_atom": 5.71, "band_gap_eV": 0.0, "states_at_fermi_level_per_eV_per_atom": 0.92, "unenhanced_sommerfeld_coefficient_mJ_per_K2_per_mol_of_atoms": 2.16, "density_g_per_cm3": 8.68, "volume_Å3_per_atom": 15.8, "magnetic_order": "none", "list_of_orders": [{"order": "parallel spins (0.2 μB on V)", "energy_meV_per_magnetic_atom": -0.9}, {"order": "parallel spins (0.3 μB on only 2/3 of the V)", "energy_meV_per_magnetic_atom": -0.8}, {"order": "no moments", "energy_meV_per_magnetic_atom": 0}], "dimensions_of_bonding": 3, "is_polar": false, "nearest_neighbours_Å": {"Mo–Mo": 2.66, "Nb–V": 2.68, "V–Mo": 2.68, "Nb–Mo": 2.69}, "neighbours": {"Nb1": "6 V (3 at 2.68 to 2.73 and 3 at 3.11 to 3.12 Å), 6 Mo (3 at 2.69 to 2.70 and 3 at 3.15 to 3.16 Å) and 2 Nb at 2.81 Å", "Nb2": "6 Mo at 2.70 to 3.29 Å, 2 V at 2.76 and 3.11 Å and 6 Nb (2 at 2.79, 2 at 2.81 and 2 at 3.19 Å)", "V1": "4 Nb (2 at 2.68 and 2 at 3.11 Å), 8 Mo (4 at 2.69 and 4 at 3.15 Å) and 2 V at 2.81 Å", "V2": "6 Mo (3 at 2.68 to 2.69 and 3 at 3.18 to 3.19 Å), 6 Nb (3 at 2.73 to 2.76 and 3 at 3.11 to 3.12 Å) and 2 V at 2.81 Å", "Mo1": "4 V (2 at 2.68 and 2 at 3.19 Å), 8 Nb at 2.70 to 3.29 Å and 2 Mo at 2.81 Å", "Mo2": "4 Mo (1 at 2.66, 2 at 2.81 and 1 at 3.11 Å), 6 V (3 at 2.69, 2 at 3.15 and 1 at 3.18 Å) and 4 Nb (2 at 2.69 and 2 at 3.16 Å)"}, "lowest_mixture_of_other_formulas": [{"formula": "NbMo", "space_group": "Pm-3m", "share_of_atoms": 0.455, "formation_energy_eV_per_atom": -0.13, "structure_is_from": "OQMD"}, {"formula": "Nb2V3Mo", "space_group": "R-3m", "share_of_atoms": 0.409, "formation_energy_eV_per_atom": -0.1, "structure_is_from": "Alexandria"}, {"formula": "VMo", "space_group": "Pm-3m", "share_of_atoms": 0.136, "formation_energy_eV_per_atom": -0.13, "structure_is_from": "OQMD"}], "energy_above_that_mixture_meV_per_atom": 70}, "structure": {"cell": {"a": 28.219, "b": 4.393, "c": 2.811, "beta": 94.21}, "sites": [["Nb", "4i", 0.0888, 0, 0.7214], ["Nb", "4i", 0.2751, 0, 0.1923], ["V", "2a", 0, 0, 0], ["V", "4i", 0.3658, 0, 0.8883], ["Mo", "4i", 0.1788, 0, 0.4562], ["Mo", "4i", 0.4558, 0, 0.6354]], "relaxed_in": "r²SCAN", "before_relaxation": {"source": "a calculated one from the Alexandria database", "space_group": "C2/m", "cell": {"a": 28.574, "b": 4.436, "c": 2.797, "beta": 94.09}, "sites": [["Nb", "4i", 0.0889, 0, 0.7234], ["Nb", "4i", 0.2751, 0, 0.1924], ["V", "2a", 0, 0, 0], ["V", "4i", 0.3657, 0, 0.8891], ["Mo", "4i", 0.1789, 0, 0.4554], ["Mo", "4i", 0.4559, 0, 0.6352]]}}, "notes_on_the_results": {"notes": ["This is the lowest state found from 14 collinear starts. The list's distances and energies, per V, are from rougher runs with fewer k-points, on the structure relaxed from parallel spins. With the two compared states relaxed and with the full k-points, the lowest of them loses its moments."]}, "run_times": {"relaxation_and_ground_state": ["The learned potential PET-OMat, first guess at the structure, which DFT may not use (11 atoms): 11 s on 4 vCPUs (Intel Xeon).", "r²SCAN single point, 5 runs (11 atoms): from 14 s (200 k-points, light settings) to 22 s (56 k-points, spin-polarised) on 4 vCPUs, summing to 88 s.", "r²SCAN single point, 26 runs: from 9 s (11 atoms, 192 k-points, spin-polarised, light settings) to 57 s (22 atoms, 130 k-points, spin-polarised, light settings) on 16 vCPUs, summing to 11 min.", "r²SCAN relaxation, 4 runs (11 atoms): from 12 s (216 k-points, 5 steps) to 3.2 min (540 k-points, spin-polarised, 9 steps) on 16 vCPUs, summing to 5.0 min.", "r²SCAN single point with band energies (11 atoms, 240 k-points, bands at 351 k-points): 19 s on 16 vCPUs (AMD EPYC).", "Together these used 4.6 vCPU-hours."]}}